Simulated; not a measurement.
{"formula": "Y2SiP", "space_group": "Cmcm", "property": "optical response and colour of a metal", "method": {"name": "r²SCAN", "program": "dft", "known_error": "In our tests on 21 metals, its reflectance near 633 nm missed the measured one by 4 percentage points in the median, but by 19 to 28 in copper, TiN and AuAl₂, and in an earlier test by 38 in VN."}, "notes": ["The spectrum is that of independent particles, without local fields or spin–orbit coupling. The free electrons' damping isn't calculated, but taken as 0.1 eV. The transitions between bands are smeared by 0.1 eV, and their lifetimes, which would smooth peaks and dips, are left out.", "A reflectance is a flat surface's at normal incidence, and the colour is that of its mirror reflection in daylight. They and ε are means over polarisations. The film is free-standing and has that mean ε, and the sunlight is AM1.5G. The sphere is far smaller than the wavelength, and a value for a range is a mean over photon energy. The dip is the lowest clear local minimum from 390 to 750 nm, and its place is only rough.", "The lowest plasmon is taken as the first energy at which ε₁ rises through zero with an ε₂ under 2, or under 5 if that zero is sharp. The strongest peak of energy loss can lie far higher. Over 8 eV ε₁ often grazes zero, so the plasmon can be many eV wide, and another zero could have counted. Its energy hasn't been tested against measurement."], "structure": {"cell": {"a": 4.153, "b": 22.214, "c": 3.907}, "sites": [["Y", "4c", 0, 0.0661, 0.25], ["Y", "4c", 0, 0.3131, 0.25], ["Si", "4c", 0, 0.4637, 0.25], ["P", "4c", 0, 0.1879, 0.25]], "relaxed_in": "r²SCAN", "starting_structure": "a calculated one from the Alexandria database"}, "values": {"unscreened_plasma_energy_of_free_electrons_eV": 2.76, "least_unscreened_plasma_energy_over_polarisations_eV": 2.17, "polarisation_of_plasmon_and_onset": "along c", "lowest_plasmon_eV": 16.11, "interband_onset_eV": null, "reflectance_percent": {"450 nm": 39, "550 nm": 36, "633 nm": 38, "650 nm": 39}, "permittivity_at_633_nm": {"ε1": 5.3, "ε2": 11}, "dip_in_reflectance": {"wavelength_nm": 580, "reflectance_percent": 33}, "interband_ε2": {"0.5 eV": 17, "0.75 eV": 13, "1 eV": 11, "1.25 eV": 12, "1.5 eV": 13, "2 eV": 10, "3 eV": 13, "5 eV": 8.1}, "colour_CIELAB": {"L*": 67, "a*": -1, "b*": -3, "C*": 4}, "sunlight_absorbed_by_an_opaque_piece_percent": 59, "daylight_through_a_10_nm_film_percent": 40, "width_of_hyperbolic_range_eV": 0.0, "absorption_of_a_small_sphere_in_water_um2_per_um3": {"400 to 700 nm": 12, "700 to 1350 nm": 6.1}, "mean_interband_ε2_from_800_to_2500_nm": 13}, "ground_state": {"method": "r²SCAN", "program": "dft", "energy_above_hull_meV_per_atom": 19, "magnetic_order": "none"}, "notes_on_the_results": {"notes": ["The free electrons' plasma energy is 2.76 eV (2.4 along a, 2.2 along b and 3.5 along c). The plasmon is given for light polarised along c, where the crystal conducts best. That polarisation's ε₁ first rises through zero at 0.83 eV, but with an ε₂ of 15 that is too damped to count as a plasmon. The lowest zero that is sharp, or has little loss, is the plasmon at 16.11 eV.", "Up to 8 eV, the mean ε₂ of the transitions between bands has local peaks of 13 at 1.4 eV and 14 at 3.4 eV. For light polarised along c, the ε₂ of the transitions between bands is already over 1 at 0.3 eV, the lowest energy that is looked at, so no onset is given. A clear window, in which it stays under 1 just above the plasmon, is looked for only where the plasmon lies under 5 eV.", "At 633 nm, by axis, ε is 6.5 + 8.7i along a, 4.1 + 15i along b and 5.4 + 9.1i along c. Depending on the polarisation, it reflects 34% along a, 45% along b and 34% along c, a contrast of 11 points.", "Between 0.5 and 5 eV, a small sphere of it in water absorbs with its most prominent peak at 2.04 eV, where its cross-section for each volume is 12 μm² per μm³ and ε is 2.4 + 11i for the polarisation that absorbs most. By 5 eV that cross-section has risen further, to 49. The sphere's plasmon needs ε₁ near −3.5 and a small ε₂.", "From 3.52 eV to 4.25 eV, ε₁ is negative for one polarisation and positive for another, and that is the widest of several such stretches. But to count as hyperbolic it has to be larger in size than ε₂ in both, and no such range is 0.05 eV wide. Within that stretch it comes nearest at 3.76 eV, where ε is 4.5 + 11i along a, −2.9 + 12i along b and −0.21 + 12i along c."]}, "run_times": {"this_property": ["r²SCAN single point with independent-particle optics (8 atoms, 336 k-points, 84-point k-mesh for the optics, 104 bands, k·p interpolation between the k-points): 68 s on 4 vCPUs (AMD EPYC)."]}}